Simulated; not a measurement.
{"formula": "C29H20CoN2O3P", "space_group": "C2", "property": "orbital make-up of the electronic states", "method": {"name": "r²SCAN+rVV10, with Löwdin's projections of the states", "program": "our DFT code", "known_error": "In our tests on 61 crystals, our DFT code and VASP agreed within 0.05 eV on a centre and 1 point on a share nine times in ten, but another choice of orbitals often changes a share by 10 to 60% of itself, and typically moves a centre by 0.1 eV, or by 0.3 for an early metal's d and 0.7 for a metal's p."}, "notes": ["Our DFT code projects the states on free atoms' orbitals, made orthogonal by Löwdin's method, and our own script averages over energy, so counts and shares are approximate.", "A shell's centre is the mean energy of the middle 80% of its filled states, over all its element's atoms, and its marks are the means around their 10% and 90% points. Its count includes its share of the bonds, so a formally empty shell has one too.", "What a shell has below the lowest energy that is counted, as in the 2s bands of N, O and F, is left out, so its count can be short.", "Energies are from the valence-band top, and states are counted down to −12 eV. A shell may have gaps between its marks, so its centre is a mean and needn't be a level. Weight in a distant band can pull a mark far out, and the centre too.", "The shares of the highest filled and the lowest empty state are means over any states that are degenerate with them. Those within 0.3 eV can differ, since a flatter band nearby can outweigh that state.", "The rest of the states lies in shells that aren't named, such as most elements' outer s, or in no orbital, as between the atoms. Most metals' empty p shells aren't projected on, so their neighbours' counts and shares take in part of that weight.", "The remaining notes are on the crystal's structure and ground state.", "In a crystal of molecules, the gap in r²SCAN+rVV10 was typically 35 to 45% narrower than by G₀W₀ in our tests."], "values": {"filled_shells": {"N 2p": {"electrons_per_atom": 3.6, "centre_eV": -2.07, "lower_mark_eV": -3.9, "upper_mark_eV": -0.5}, "H 1s": {"electrons_per_atom": 0.7, "centre_eV": -5.53, "lower_mark_eV": -9.6, "upper_mark_eV": -2.8}, "Co 3d": {"electrons_per_atom": 7.7, "centre_eV": -1.98, "lower_mark_eV": -5.6, "upper_mark_eV": -0.1}, "C 2p": {"electrons_per_atom": 2.8, "centre_eV": -4.4, "lower_mark_eV": -9.0, "upper_mark_eV": -0.9}, "P 3p": {"electrons_per_atom": 2.2, "centre_eV": -5.45, "lower_mark_eV": -9.7, "upper_mark_eV": -2.6}, "O 2p": {"electrons_per_atom": 4.4, "centre_eV": -6.1, "lower_mark_eV": -8.7, "upper_mark_eV": -3.4}}, "shares_within_0.3_eV_of_the_valence_band_top_percent": {"Co 3d": 46, "C 2p": 18, "O 2p": 12, "N 2p": 10, "the rest": 13}, "shares_within_0.3_eV_of_the_conduction_band_bottom_percent": {"C 2p": 82, "P 3p": 5, "O 2p": 1, "the rest": 11}, "shares_of_the_highest_filled_state_percent": {"Co 3d": 47, "C 2p": 16, "O 2p": 13, "N 2p": 10, "the rest": 14}, "shares_of_the_lowest_empty_state_percent": {"C 2p": 82, "P 3p": 5, "the rest": 12}}, "structure": {"cell": {"a": 18.188, "b": 7.065, "c": 12.956, "beta": 134.34}, "sites": [["N", "4c", 0.2237, -0.0073, 0.155], ["H", "4c", 0.048, 0.8056, 0.8097], ["H", "4c", 0.1038, 0.6003, 0.7205], ["H", "4c", 0.1132, 0.0282, 0.5085], ["H", "4c", 0.1044, 0.2743, 0.8035], ["H", "4c", 0.1321, 0.7916, 0.3045], ["H", "4c", 0.1719, 0.3506, 0.0504], ["H", "4c", 0.2014, 0.3678, 0.5986], ["H", "4c", 0.2599, 0.8289, 0.7055], ["H", "4c", 0.2469, 0.0665, 0.9974], ["H", "4c", 0.2572, 0.5766, 0.5103], ["Co", "2a", 0, 0.9846, 0], ["C", "2a", 0, 0.7324, 0], ["C", "4c", 0.0067, 0.7101, 0.2799], ["C", "4c", 0.025, 0.5944, 0.6708], ["C", "4c", 0.0335, 0.1158, 0.1443], ["C", "4c", 0.0453, 0.4677, 0.4425], ["C", "4c", 0.101, 0.1674, 0.6448], ["C", "4c", 0.1081, 0.7024, 0.3447], ["C", "4c", 0.1442, 0.0398, 0.6164], ["C", "4c", 0.1379, 0.1762, 0.7817], ["C", "4c", 0.1378, 0.9853, 0.0949], ["C", "4c", 0.147, 0.4618, 0.5084], ["C", "4c", 0.1781, 0.5803, 0.4593], ["C", "4c", 0.2192, 0.0609, 0.8914], ["C", "4c", 0.2263, 0.9277, 0.7268], ["C", "4c", 0.2359, 0.4395, 0.1357], ["P", "2b", 0, 0.3175, 0.5], ["O", "2a", 0, 0.5706, 0], ["O", "4c", 0.0561, 0.2022, 0.2377]], "relaxed_in": "r²SCAN+rVV10", "starting_structure": "a measured one from the Crystallography Open Database"}, "ground_state": {"method": "r²SCAN+rVV10", "program": "our DFT code", "energy_above_hull_meV_per_atom": 290, "magnetic_order": "none"}, "notes_on_the_results": {"notes": ["The remaining notes are on the crystal's structure and ground state.", "Its volume ends 5% smaller than in the measured structure from which it began. The calculation leaves out thermal and zero-point expansion."]}, "run_times": {"this_property": ["Our DFT code, r²SCAN+rVV10 single point with density of states (56 atoms, 4×4×4 k-mesh, 9×9×9 k-mesh for the density of states): 4.4 min on 16 vCPUs (AMD EPYC)."]}}